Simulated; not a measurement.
{"formula": "LiAlSi2O6", "space_group": "C2/c", "property": "point defect", "of": {"defect": "N on O's site", "site": ["O", "8f", 0.1095, 0.4171, 0.1416]}, "method": {"name": "DD-RSH-CAM supercell at one k-point, with the atoms held where r²SCAN left them after a search in PBEsol, and corrected for its size", "program": "VASP 6.6.1, with our DFT code for the band gap and the permittivities, and pydefect 0.10.1 for the correction", "known_error": "Four deep acceptors' levels were 0.4 to 1.2 eV deeper than measured."}, "notes": ["Only the nearest neighbours are listed, so longer bonds may be left out.", "In our tests on nine oxides of Zn, Cd or main-group metals, DD-RSH-CAM's gap was always wider than the measured one, by 0.7 eV on average. So this gap may be too wide, and levels may lie nearer one edge or both than is given.", "The remaining notes are on the crystal's structure and ground state.", "The gap in r²SCAN is typically 20 to 30% too narrow, by our tests."], "caution": "Some of these results are doubtful; see the notes after them.", "structure": {"cell": {"a": 9.495, "b": 8.388, "c": 5.221, "beta": 110.42}, "sites": [["Li", "4e", 0, 0.2284, 0.25], ["Al", "4e", 0, 0.5929, 0.25], ["Si", "8f", 0.2061, 0.0937, 0.7416], ["O", "8f", 0.1095, 0.4171, 0.1416], ["O", "8f", 0.1348, 0.2673, 0.6997], ["O", "8f", 0.1441, 0.0158, 0.4367]], "relaxed_in": "r²SCAN", "starting_structure": "a measured one from the Crystallography Open Database"}, "values": {"host_band_gap_eV": 9.97, "stable_charges": null, "transition_levels": [{"charges": "+1/0", "above_valence_band_eV": null, "below_conduction_band_eV": null}, {"charges": "0/-1", "above_valence_band_eV": 4.54, "below_conduction_band_eV": 5.43}]}, "ground_state": {"method": "r²SCAN", "program": "our DFT code", "energy_above_hull_meV_per_atom": 7, "magnetic_order": "none"}, "notes_on_the_results": {"notes": ["Charges from +1 to −1 were calculated, in a supercell of 80 atoms whose images lie 9.5 Å apart. There, at one mean-value k-point, away from Γ, VASP relaxed eleven defect structures with PBEsol, and then, with r²SCAN, the best at each charge that the defect held. A relaxation stops, often at its first step in the second functional, once it is predicted to gain under 4 meV more in the first or 8 meV in the second, and that gain is counted. One that runs out of steps may have up to 50 meV left. The size correction (after Kumagai and Oba) uses a static permittivity of 7.0 to 13.4 by axis. Of three sites it is on the one that is lowest at a charge of −1, by 0.02 and 0.62 eV in PBEsol. Its other charges were started only there, and on another site its levels may differ.", "VASP then ran DD-RSH-CAM on three of the defect's structures and on the perfect cell, with the atoms held. Those are the states that were stable in r²SCAN or might become so, and the hybrid hasn't tested any other charge. The valence-band top is the perfect cell's highest level, moved by r²SCAN's step from its k-point to the true top, and the gap of 10.0 eV is DD-RSH-CAM's by our DFT code. DD-RSH-CAM's share of exact exchange falls from 100% at short range to 36% at long range, which is the inverse of the crystal's electronic permittivity, and is half way between at 0.3 Å.", "The study in r²SCAN has these doubts. At a charge of +1, but for the move of the valence-band top to HSE06's, holes are bound hardly more deeply than in the perfect crystal, if at all, and may lie on the host. So that charge isn't counted. Whether a charge more positive than 0 is stable isn't known, since that turns on an energy that this method can't give. The hybrid ran only on its structures, so a level beside a charge of +1 isn't settled here either.", "As the Fermi level rises through the gap, the defect's charge seems to go from +1 to 0, then −1. (+1/0) isn't settled, and came out 1.18 eV above the valence-band top and 8.79 eV below the conduction-band bottom. (0/−1) lies 4.54 eV above the valence-band top and 5.43 eV below the conduction-band bottom.", "Counting from the valence-band top, the study from r²SCAN's energies, in HSE06's gap of 7.5 eV, has (+1/0) at 0.45 eV; (0/−1) at 2.83 eV. That puts (+1/0) 7.09 eV and (0/−1) 4.71 eV below HSE06's conduction-band bottom. Not all of that study's levels are settled.", "At a charge of −1, it has 1 Si at 1.64 Å, 2 Al at 1.87 to 1.91 Å and 1 Li at 1.96 Å, where O had 1 Si at 1.64 Å, 2 Al at 1.95 to 2.00 Å and 1 Li at 2.08 Å. At a charge of 0, with one unpaired electron and 82% of the atoms' spin on one N, it has 1 Si at 1.71 Å and 2 Al at 1.95 to 1.98 Å, where O had 1 Si at 1.64 Å, 2 Al at 1.95 to 2.00 Å and 1 Li at 2.08 Å (of which 1 Li is now 2.34 Å away). At a charge of +1, it has 1 Si at 1.74 Å and 2 Al at 1.99 Å, where O had 1 Si at 1.64 Å, 2 Al at 1.95 to 2.00 Å and 1 Li at 2.08 Å (of which 1 Li is now 2.69 Å away).", "At a charge of +1, DD-RSH-CAM leaves a force of 2.5 eV/Å, net of any in the perfect cell, on an atom, so that state might gain up to some tenths of an eV by relaxing."]}, "run_times": {"this_property": ["Our DFT code, r²SCAN DFPT permittivity and Born charges with their ground state (20 atoms, 48 k-points, further k-points of its own for the field's response): 3 s on one H100 GPU.", "Our DFT code, RPA@r²SCAN dielectric matrix at one q-point with its ground state (20 atoms, 3 k-points, 813 empty bands, 150 eV screening cutoff): 11 s on 16 vCPUs (AMD EPYC).", "Our DFT code, DD-RSH-CAM single point (20 atoms, 30 k-points): 30 s on 16 vCPUs (AMD EPYC).", "Our DFT code, DD-RSH-CAM's screened stand-in single point with band energies (20 atoms, 30 k-points, bands at 1 k-point): 39 s on 16 vCPUs (AMD EPYC).", "Our DFT code, r²SCAN single point (20 atoms, 48 k-points): 7 s on 4 vCPUs (AMD EPYC).", "Our DFT code, HSE06 single point with band energies (20 atoms, 30 k-points, bands at 1 k-point): 32 s on 16 vCPUs (AMD EPYC).", "Our DFT code, r²SCAN single point with band energies (20 atoms, 96 k-points, bands at 4 k-points): 13 s on 4 vCPUs (AMD EPYC).", "Our DFT code, r²SCAN DFPT Γ-point phonons, permittivity and Born charges with their ground state (20 atoms, 48 k-points, further k-points of its own for the field's response): 26 s on 16 vCPUs (AMD EPYC).", "pydefect, finite-size charge corrections, 12 runs: 2 to 3 s each on 4 vCPUs (AMD EPYC), summing to 28 s.", "Its runs, timed or not, include those on the perfect crystal, and the semilocal search for the defect's structures."]}}